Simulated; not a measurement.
{"material": "amorphous Zr₅₂Ni₃₈Mg₁₀", "family": "amorphous metals", "design": {"base": "Zr", "second": "Ni", "second_percent": 38, "third": "Mg", "third_percent": 10, "fourth": null, "fourth_percent": 0}, "nominal_atomic_percent": {"Mg": 10.0, "Ni": 38.0, "Zr": 52.0}, "method": "One cell of this glass, which learned potentials quenched from the melt and DFT then relaxed. One cell's values scatter about the glass's. So fast a quench leaves more disorder than a real glass has, and the composition may really crystallise or unmix. VASP then calculated the cells in r²SCAN at one k-point, without spin. A cell counts as relaxed if no force is over 0.15 eV/Å. For the moduli, our DFT code relaxed the atoms of this cell further, to a tolerance of 0.01 eV/Å, in r²SCAN at one k-point, at VASP's volume and with spin treated as in VASP. Atoms moved by up to 1.62 Å, so the moduli are of a slightly different structure from the other values'. Our DFT code then relaxed the atoms again under each of six strains, at ±1%. A cell gives no moduli if an atom then moves by over 0.15 Å. One k-point is coarse for a metal, so a finer mesh could move the moduli either way. The moduli are Voigt's averages, an upper bound. Neighbours are counted within the mean of their solid-angle shells, and their means are over the atoms. The mean bond length averages each kind of bond's median. The formation energy is from the elements' crystals and molecules, whose runs had their own cutoff and k-meshes, with no correction.", "check_against_measurements": {"summary": "Against measurements on amorphous metals, this method's mean error, and its root-mean-square error in a change, were: density 3% high and 9% (31 cases); Young's modulus 9% low and 17% (58 cases, and 2 with no value). Over amorphous materials of all sorts, they were 1% high and 2% for 50 bond lengths, and 1% high and 13% for 53 coordination numbers. No formation energy or thermal conductivity was compared. Magnetisations were compared almost only for alloys rich in Fe, Co and Ni. The spins start parallel, so a dilute alloy can keep a moment here and really be no ferromagnet, as Co₄₅Y₅₅ did, with 0.12 T. Moduli for which DFT relaxed the atoms under strain, as here, weren't compared with measurements. In those that were, a learned potential proposed how the atoms shift, which relaxes them less fully, and so gives stiffer values. So this record's method is probably further below measured moduli, on average, than that comparison shows.", "properties": {"density": {"bar": "missed, with an error in a change of 9%, against a bar of 5.5% and 80% for predicting no change", "least_change_taken_as_resolved": "10%"}, "Young's modulus": {"bar": "unchecked", "least_change_taken_as_resolved": "22%"}}}, "atoms_in_the_cell": {"Mg": 10, "Ni": 38, "Zr": 52}, "density_g_per_cm3": 6.709, "youngs_modulus_gpa": 65.724, "mean_coordination": 12.16, "mean_bond_length_angstrom": 2.94, "formation_energy_ev_per_atom": -0.185, "bulk_modulus_gpa": 111.687, "shear_modulus_gpa": 23.441, "failures": [], "structure_from_the_learned_potential": {"cubic_cell_side_angstrom": 12.146, "positions_angstrom": {"Mg": [[1.501, 8.283, 0.562], [5.646, 7.722, 6.114], [9.216, 11.022, 0.234], [0.247, 2.531, 4.247], [11.425, 1.531, 7.056], [1.326, 0.748, 2.35], [2.924, 5.374, 4.494], [6.57, 2.681, 4.564], [4.545, 10.239, 7.622], [3.704, 6.848, 1.48]], "Ni": [[10.948, 0.865, 2.94], [5.294, 8.415, 11.948], [9.165, 11.06, 3.196], [1.593, 7.066, 3.041], [10.142, 9.794, 4.967], [11.708, 6.162, 1.762], [8.767, 1.529, 12.017], [6.214, 7.816, 2.171], [11.702, 11.212, 8.413], [1.805, 10.871, 0.738], [4.271, 12.005, 9.417], [5.413, 4.864, 9.693], [8.625, 1.435, 6.976], [1.89, 1.009, 5.497], [12.055, 1.02, 9.939], [6.925, 9.997, 6.628], [6.887, 5.953, 7.762], [2.828, 4.676, 9.286], [3.722, 7.912, 8.17], [3.224, 11.981, 3.933], [8.072, 4.036, 3.042], [6.668, 0.474, 0.782], [4.809, 1.272, 11.384], [9.968, 0.385, 5.022], [0.798, 2.977, 11.945], [4.154, 9.408, 1.65], [8.173, 3.976, 0.457], [4.134, 7.715, 3.843], [10.185, 5.341, 3.795], [3.076, 2.232, 1.137], [4.19, 4.458, 2.025], [5.653, 0.562, 3.374], [0.411, 8.033, 10.208], [2.611, 10.653, 5.932], [9.957, 5.748, 12.032], [4.491, 3.491, 5.888], [0.385, 5.089, 3.907], [9.188, 8.958, 2.052]], "Zr": [[7.963, 5.585, 10.041], [0.553, 5.607, 11.421], [9.523, 11.052, 7.111], [7.464, 11.853, 4.999], [8.517, 1.283, 2.404], [4.908, 10.086, 4.424], [1.278, 6.302, 8.199], [1.907, 0.303, 8.026], [0.195, 11.281, 5.234], [7.796, 8.299, 11.862], [9.508, 0.695, 9.632], [1.633, 4.376, 1.87], [8.53, 7.975, 7.264], [4.123, 2.43, 8.822], [6.085, 8.147, 9.314], [0.721, 3.312, 9.257], [3.598, 2.472, 3.666], [11.493, 8.581, 7.03], [11.46, 10.555, 2.17], [2.011, 3.35, 6.536], [8.288, 5.562, 5.545], [9.606, 3.898, 8.002], [2.256, 0.885, 11.156], [10.608, 6.582, 9.358], [4.498, 0.768, 6.096], [6.649, 0.22, 8.162], [4.33, 5.519, 7.398], [0.1, 10.615, 10.934], [9.528, 2.942, 4.985], [6.797, 10.373, 1.949], [3.576, 10.033, 10.965], [10.216, 3.485, 10.891], [6.125, 5.709, 0.186], [10.759, 8.114, 0.192], [7.915, 8.572, 4.281], [9.465, 9.51, 9.641], [6.718, 3.345, 7.453], [6.632, 11.225, 10.867], [5.804, 5.607, 3.643], [3.654, 3.92, 11.564], [4.138, 11.972, 1.441], [2.289, 8.031, 5.731], [3.481, 6.887, 10.474], [10.61, 3.742, 1.828], [5.942, 2.785, 1.492], [11.359, 7.797, 3.803], [2.094, 9.669, 3.147], [11.298, 1.049, 0.346], [8.645, 6.332, 2.054], [6.862, 2.604, 10.592], [11.497, 5.402, 6.129], [1.775, 9.444, 8.485]]}}, "structure_relaxed_by_dft": {"cubic_cell_side_angstrom": 12.133, "positions_angstrom": {"Mg": [[1.577, 8.356, 0.469], [5.704, 7.656, 6.042], [9.264, 11.032, 0.21], [0.343, 2.616, 4.204], [11.426, 1.548, 7.007], [1.37, 0.663, 2.417], [2.642, 5.344, 4.512], [6.702, 2.515, 4.608], [4.576, 10.222, 7.306], [3.599, 6.727, 1.455]], "Ni": [[10.993, 0.949, 2.981], [5.342, 8.193, 12.039], [9.409, 11.003, 3.253], [1.429, 7.081, 3.046], [9.83, 9.788, 5.243], [11.669, 6.292, 1.721], [8.69, 1.443, 11.959], [6.071, 7.725, 2.265], [11.596, 11.347, 8.504], [1.869, 10.855, 0.654], [4.166, 11.846, 9.289], [5.406, 4.722, 9.674], [8.56, 1.568, 6.927], [1.786, 0.966, 5.435], [12.075, 1.113, 9.949], [7.249, 9.717, 6.712], [6.676, 6.112, 7.866], [2.816, 4.539, 9.278], [4.011, 7.803, 8.11], [3.28, 11.941, 4.063], [8.003, 4.073, 3.061], [6.67, 0.443, 0.872], [4.803, 1.158, 11.354], [9.749, 0.515, 5.054], [0.844, 2.985, 11.821], [4.179, 9.293, 1.669], [8.17, 3.909, 0.535], [3.975, 7.624, 3.81], [9.862, 5.79, 3.99], [3.029, 2.134, 1.097], [4.082, 4.337, 2.015], [5.686, 0.48, 3.357], [0.385, 8.055, 10.199], [2.373, 10.615, 5.891], [9.825, 5.803, 12.018], [4.649, 3.581, 5.747], [0.05, 5.083, 3.784], [9.223, 8.991, 2.023]], "Zr": [[7.949, 5.725, 9.987], [0.583, 5.668, 11.432], [9.454, 11.17, 7.225], [7.413, 11.615, 4.953], [8.588, 1.281, 2.426], [4.92, 9.975, 4.225], [1.312, 6.326, 8.204], [1.846, 0.102, 7.907], [12.03, 11.34, 4.974], [7.785, 8.356, 11.832], [9.507, 0.852, 9.577], [1.536, 4.283, 1.844], [8.966, 7.739, 7.025], [4.172, 2.299, 8.878], [6.343, 8.533, 9.09], [0.568, 3.434, 9.252], [3.619, 2.399, 3.669], [11.784, 9.019, 7.22], [11.569, 10.551, 1.962], [2.082, 3.216, 6.588], [7.963, 5.347, 5.626], [9.634, 3.997, 7.977], [2.258, 0.761, 11.082], [10.66, 6.591, 9.409], [4.472, 0.898, 6.132], [6.593, 0.232, 8.152], [4.236, 5.41, 7.348], [0.086, 10.582, 10.845], [9.666, 3.078, 4.887], [6.832, 10.291, 1.922], [3.907, 10.044, 11.1], [10.159, 3.558, 10.939], [6.158, 5.59, 0.216], [10.742, 8.119, 0.197], [7.934, 8.405, 4.186], [9.443, 9.429, 9.569], [6.675, 3.284, 7.512], [6.761, 11.354, 10.809], [5.619, 5.461, 3.682], [3.634, 3.877, 11.576], [4.133, 11.905, 1.5], [2.413, 8.074, 5.847], [3.72, 6.804, 10.41], [10.522, 3.946, 1.916], [5.916, 2.694, 1.541], [11.317, 8.026, 3.912], [2.063, 9.698, 3.217], [11.28, 1.176, 0.366], [8.498, 6.388, 1.988], [6.839, 2.687, 10.619], [11.476, 5.551, 6.061], [2.138, 9.252, 8.833]]}}, "run_times": ["tight r²SCAN relaxation in our DFT code, 6 runs (100 atoms): 65 to 315 s each on 16 vCPUs (AMD EPYC, Intel Xeon).", "r²SCAN relaxations in our DFT code at a strain of each sign, 19 runs (100 atoms): 78 to 360 s each on 16 vCPUs (AMD EPYC, Intel Xeon)."]}